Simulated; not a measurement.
{"formula": "InV4Te8", "space_group": "F-43m", "property": "Bader charges", "method": {"name": "r²SCAN+rVV10, with Bader's analysis of the density", "program": "our DFT code", "known_error": "In our tests on over 100 crystals, our DFT code's and VASP's mean charges of an element differed by 0.01 e in the median, and by about 0.3 e at most, in perchlorates, where our DFT code's match a calculation with all the electrons."}, "notes": ["Sites are numbered by element in the order of the structure's list, and are given only where an element's atoms differ by 0.05 e or more.", "A Bader charge is not an oxidation state: in a salt it's usually smaller, and in an alloy it also counts how the atoms share the space.", "Our own script averages the atoms' charges, and gives any maximum of the density on a bond between two like atoms of a non-metal or metalloid to those atoms.", "Electrons between the atoms, as in an electride, count as an atom's unless the density has a maximum there.", "The values leave out spin–orbit coupling.", "The remaining notes are on the crystal's structure and ground state.", "r²SCAN+rVV10 can give a metal moments that are too large, or that the real one lacks, and can choose the wrong order."], "caution": "The crystal's structure or ground state is in some doubt; see the notes after the results.", "structure": {"cell": {"a": 11.246}, "sites": [["In", "4a", 0, 0, 0], ["V", "16e", 0.3916, 0.3916, 0.3916], ["Te", "16e", 0.1408, 0.1408, 0.1408], ["Te", "16e", 0.6284, 0.6284, 0.6284]], "relaxed_in": "r²SCAN+rVV10", "starting_structure": "a calculated one from the Alexandria database"}, "values": {"mean_charges_e": {"In": 0.76, "V": 1.16, "Te": -0.68}, "charges_of_unlike_sites_e": {"Te1": -0.65, "Te2": -0.7}, "mean_basin_volumes_Å3": {"In": 23.4, "V": 12.1, "Te": 35.5}}, "ground_state": {"method": "r²SCAN+rVV10", "program": "our DFT code", "energy_above_hull_meV_per_atom": 30, "magnetic_order": "ferromagnetic"}, "notes_on_the_results": {"notes": ["The remaining notes are on the crystal's structure and ground state.", "A distortion to a lower symmetry strains the crystal by up to 0.8% and shifts atoms by up to 0.06 Å, which is averaged out in the structure that is given.", "The ground state's bands, in r²SCAN+rVV10, touch or overlap only slightly, and that functional can close a real gap.", "Spin–orbit coupling takes the ground state's density of states at the Fermi level from 0.07 to 0.17 per eV per atom."]}, "run_times": {"this_property": ["Our DFT code, r²SCAN+rVV10 single point with Bader charges (13 atoms, 7×7×7 k-mesh, spin-polarised): 95 s on 16 vCPUs (Intel Xeon)."]}}